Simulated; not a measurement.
{"formula": "Y2Se3", "space_group": "C2/c", "property": "effective masses", "method": {"name": "r²SCAN+rVV10 without spin–orbit coupling or phonons, as the bare bands' conductivity masses, averaged over each edge's carriers at 300 K", "program": "The DFT code and BoltzTraP2 26.3.1", "known_error": "In our tests against HSE06 with spin–orbit coupling, r²SCAN's mean masses were 8% off for the electrons of 12 semiconductors and 13% off for the holes of nine, which were mostly too light."}, "notes": ["A carrier's mass is the harmonic mean over directions.", "The distance to the next band is the least at one k-point, among the states within 0.1 eV of the edge.", "Coordinates of k are in the reciprocal axes of the conventional cell.", "The remaining notes are on the crystal's structure and ground state.", "The gap in r²SCAN+rVV10 is typically 20 to 30% too narrow, by our tests."], "caution": "The crystal's structure or ground state is in some doubt; see the notes after the results.", "values": {"electron_mass_mₑ": 0.43, "electron_masses_by_direction_mₑ": {"at 3° from [101]": 0.36, "along b": 0.39, "at 2° from [10−1]": 0.61}, "electron_density_of_states_mass_mₑ": 0.76, "effective_density_of_conduction_states_at_300_K_per_cm3": 1.6e+19, "conduction_bottom_at": "zone-boundary point k = (0, 1, 0)", "distance_to_the_next_conduction_band_eV": 0.47, "hole_mass_mₑ": 0.85, "hole_masses_by_direction_mₑ": {"at 9° from the normal to the ab plane": 0.48, "at 9° from a": 1.4, "along b": 1.4}, "hole_density_of_states_mass_mₑ": 1.0, "effective_density_of_valence_states_at_300_K_per_cm3": 2.6e+19, "valence_top_at": "Γ", "distance_to_the_next_valence_band_eV": 0.0}, "structure": {"cell": {"a": 7.128, "b": 12.077, "c": 7.018, "beta": 109.61}, "sites": [["Y", "4e", 0, 0.2429, 0.25], ["Y", "4e", 0, 0.5864, 0.25], ["Se", "4c", 0.25, 0.25, 0], ["Se", "8f", 0.2352, 0.4133, 0.4979]], "relaxed_in": "r²SCAN+rVV10", "starting_structure": "a calculated one from the Alexandria database"}, "ground_state": {"method": "r²SCAN+rVV10", "program": "dft", "energy_above_hull_meV_per_atom": 24, "magnetic_order": "none"}, "notes_on_the_results": {"notes": ["The remaining notes are on the crystal's structure and ground state.", "The crystal lies 24 meV per atom above another structure of this formula, one from the Materials Project in space group Fddd."]}, "run_times": {"this_property": ["r²SCAN+rVV10 single point with band energies, 6 runs (10 atoms, 32 k-points): from 9 s (bands at 64 k-points) to 20 s (bands at 320 k-points) on 16 vCPUs (AMD EPYC), summing to 97 s.", "BoltzTraP2, band interpolation and Boltzmann transport (10 atoms, 6 bands, 717 irreducible k-points): 23 s on 4 vCPUs (AMD EPYC).", "Together these used 27 vCPU-minutes."]}}